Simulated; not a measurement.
{"formula": "NaAuIn2", "space_group": "Cmcm", "property": "surface energy and work function", "of": {"face": "(0 0 1)", "terminations": ["NaAu, with In at 1.56 Å beneath it as cut", "In, with In at 0.83 Å beneath it as cut"]}, "method": {"name": "r²SCAN on a slab", "program": "dft", "known_error": "In our r²SCAN tests, work functions were 0.2 eV too low on average and up to 0.7 (37 faces of 16 crystals), and five elements' mean surface energies within 21% of measurement; compounds' are untested."}, "notes": ["The surface stress is rough: in our test on one face of a metal, it went from 0.8 to 1.9 N/m with the mesh and the thickness.", "The cut breaks 21.4 Na–In (3.36 to 3.50 Å), 12.8 Au–In (2.82 to 2.85 Å) and 4.3 In–In (3.13 Å) bonds per nm², for the two new faces together.", "The slab's two sides differ, so its energy and stress are their means, and any pair of numbers is in the order of the terminations.", "The slab is bare and stoichiometric. A learned potential (PET-OMat) chose its cut and starting positions, from which r²SCAN relaxed it, with its middle held. A reconstruction may have been missed, and no other thickness was tried.", "The values leave out spin–orbit coupling."], "values": {"mean_surface_energy_J_per_m2": 0.8, "work_function_eV": [3.21, 4.03], "mean_tensile_surface_stress_averaged_over_directions_N_per_m": 0.2, "outer_atoms_move_out_from_slab_middle_A": [{"Na": 0.14, "Au": -0.23}, {"In": -0.12}]}, "structure": {"cell": {"a": 4.487, "b": 10.437, "c": 7.905}, "sites": [["Na", "4c", 0, 0.0692, 0.25], ["Au", "4c", 0, 0.7837, 0.25], ["In", "8f", 0, 0.3605, 0.0522]], "relaxed_in": "r²SCAN", "starting_structure": "a calculated one from the Materials Project", "slab": {"atoms": 16, "thickness_A": 15.8, "surface_cell": {"a": 4.49, "b": 5.68, "gamma": 66.7}}}, "ground_state": {"method": "r²SCAN", "program": "dft", "energy_above_hull_meV_per_atom": 0, "magnetic_order": "none"}, "notes_on_the_results": {"notes": ["Another cut of this face gives 0.77 J/m²."]}, "run_times": {"this_property": ["The learned potential PET-OMat, first guess at the structure, which DFT may not use (8 atoms): 9 s on 4 vCPUs (Intel Xeon).", "The learned potential PET-OMat, screening and relaxations of candidate slabs, 3 runs (at most 112 atoms): from 24 s (1 face) to 3.0 min (14 faces) on 16 vCPUs (AMD EPYC), summing to 3.9 min.", "r²SCAN relaxation in a fixed cell, 4 runs (cell with vacuum): from 31 s (16 atoms, 81 k-points, 5 steps) to 44 s (32 atoms, 35 k-points, 5 steps) on 16 vCPUs, summing to 2.4 min.", "r²SCAN single point, 8 runs: from 7 s (8 atoms, 1,183 k-points) to 46 s (32 atoms, 70 k-points, cell with vacuum) on 16 vCPUs (AMD EPYC), summing to 2.7 min.", "Together these used 2.4 vCPU-hours.", "These runs were for 4 cuts of its faces together."]}}